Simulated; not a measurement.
{"formula": "Sc6GaAs2S3", "space_group": "C2/m", "property": "Bader charges", "method": {"name": "r²SCAN, with Bader's analysis of the density", "program": "our DFT code", "known_error": "In our tests on over 100 crystals, our DFT code's and VASP's mean charges of an element differed by 0.01 e in the median, and by about 0.3 e at most, in perchlorates, where our DFT code's match a calculation with all the electrons."}, "notes": ["Sites are numbered by element in the order of the structure's list, and are given only where an element's atoms differ by 0.05 e or more.", "A Bader charge is not an oxidation state: in a salt it's usually smaller, and in an alloy it also counts how the atoms share the space.", "Our own script averages the atoms' charges, and gives any maximum of the density on a bond between two like atoms of a non-metal or metalloid to those atoms.", "Electrons between the atoms, as in an electride, count as an atom's unless the density has a maximum there."], "structure": {"cell": {"a": 16.587, "b": 3.739, "c": 7.666, "beta": 103.7}, "sites": [["Sc", "4i", 0.1659, 0, 0.0809], ["Sc", "4i", 0.1681, 0, 0.5828], ["Sc", "4i", 0.4984, 0, 0.2546], ["Ga", "2a", 0, 0, 0], ["As", "4i", 0.3339, 0, 0.667], ["S", "2c", 0, 0, 0.5], ["S", "4i", 0.3314, 0, 0.1683]], "relaxed_in": "r²SCAN", "starting_structure": "a calculated one from the Alexandria database"}, "values": {"mean_charges_e": {"Sc": 1.63, "Ga": -1.71, "As": -1.76, "S": -1.53}, "charges_of_unlike_sites_e": {"Sc1": 1.63, "Sc2": 1.68, "Sc3": 1.59}, "mean_basin_volumes_Å3": {"Sc": 11.1, "Ga": 28.7, "As": 28.8, "S": 26.0}}, "ground_state": {"method": "r²SCAN", "program": "our DFT code", "energy_above_hull_meV_per_atom": 43, "magnetic_order": "none"}, "run_times": {"this_property": ["Our DFT code, r²SCAN single point with Bader charges (12 atoms, 450 k-points): 19 s on 16 vCPUs (AMD EPYC)."]}}